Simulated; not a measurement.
{"formula": "Ba7Mn(BO3)6", "space_group": "R-3", "property": "band gap", "method": {"name": "HSE06, without phonons or spin–orbit coupling", "program": "dft", "known_error": "In our tests on 44 magnetic insulators of 3d metals, HSE06 missed the measured gap, mostly an edge of absorption, by 0.7 eV on average, and was usually too wide."}, "notes": ["HSE06's band edges were sought on its k-mesh, at points where the ground state's bands lie at or near their edges, and where its own levels pointed to a narrower gap. So a place that symmetry doesn't fix is usually taken from those bands, and is only rough.", "Excitations within a partly filled d shell can absorb light far below this gap.", "Coordinates of k are in the reciprocal axes of the conventional cell.", "The remaining notes are on the crystal's structure and ground state.", "r²SCAN+U can choose the wrong magnetic order, or give one to a crystal that really has none."], "caution": "The crystal's structure or ground state is in some doubt; see the notes after the results.", "structure": {"cell": {"a": 13.011, "c": 9.526}, "sites": [["Ba", "3a", 0, 0, 0], ["Ba", "18f", 0.0382, 0.4705, 0.2987], ["Mn", "3b", 0, 0, 0.5], ["B", "18f", 0.0584, 0.1866, 0.2556], ["O", "18f", 0.0106, 0.254, 0.2118], ["O", "18f", 0.0303, 0.1395, 0.3934], ["O", "18f", 0.034, 0.8637, 0.1759]], "relaxed_in": "r²SCAN+U (U = 1.7 eV on Mn)", "starting_structure": "a guess, made by putting other elements into another crystal's structure, and relaxing or resizing it with learned potentials"}, "values": {"band_gap_eV": 3.01, "gap_type": "direct", "valence_top_at": "near k = (0.53, −0.47, 0.2)", "conduction_bottom_at": "near k = (0.53, −0.47, 0.2)", "least_direct_gap_eV": 3.01, "sizes_of_the_largest_moments_within_atomic_spheres_μB": {"Mn": 2.76}}, "ground_state": {"method": "r²SCAN+U", "program": "dft", "energy_above_hull_meV_per_atom": 3, "band_gap_eV": 1.9, "magnetic_order": "ferromagnetic", "kind_of_order_is_decided_in_this_method": false}, "notes_on_the_results": {"notes": ["Both edges belong to the majority spin.", "The valence bands are as high at a point near k = (0, 0.67, 0.33), to within 0.01 eV.", "The remaining notes are on the crystal's structure and ground state.", "The magnetic order is undecided, since the lowest states are too close to rank with confidence. The spins lie 8.2 Å or more apart and hardly couple, so they would be paramagnetic at all but the lowest temperatures."]}, "run_times": {"this_property": ["HSE06 single point with band energies (32 atoms, 3×3×3 k-mesh, bands at 6 k-points, spin-polarised): 1.9 min on 16 vCPUs (AMD EPYC)."]}}